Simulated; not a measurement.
{"material": "amorphous SiO₂/largely crystalline HfO₂ with an oxide layer of 50% Ga and 50% Sc", "family": "dipole layers between amorphous silica and largely crystalline hafnia", "design": {"dopant": "Ga", "codopant": "Sc", "share": 50}, "added_cations_1e14_per_cm2": {"Ga": 3.63, "Sc": 3.63}, "method": "Learned potentials made this structure. NEP89 quenched the two films, and PET-MAD relaxed them, and then, with every mass set to 25 u, melted the middle of the stack at 5000 K, held it at 3200 K for 4.5 ps, cooled it to 1400 K in 9 ps and then to 100 K, and relaxed it. r²SCAN at 500 eV (PAW, Γ point, dipole correction) then relaxed it for up to 12 steps, towards 0.12 eV/Å. Atoms tagged 0 stayed where the potentials put them, and those tagged 2 moved as one body. The undoped stacks' and crystalline oxides' values were calculated beforehand in the DFT code, with the same PAW files. A threshold shift is the vacuum step of a blank, which is the same stack with a layer of HfO₂, less this stack's.", "check_against_measurements": "This method missed its check: for six elements, differences between mean shifts were 0.32 V off, where 0.25 was allowed and predicting no change gives 0.44. That supports a large change's direction, and not its size. The other quantities are unchecked. No measured shift was compared for Ga. Measured with Sc alone, in other stacks: −0.05 V for a whole film of its oxide, with fixed charge taken out (Adachi et al., ECS Transactions 11(4), 157, 2007).", "limits": "There is no silicon channel, gate metal or fixed charge, and the layer was put at the interface by hand. The potentials have no explicit long-range electrostatics. PET-MAD's energies favour large dipoles more than r²SCAN's do, so it probably exaggerates differences between layers. The slab's free faces can set its gap. The melt's height is fixed by an assumed volume for each oxide, which the added thickness mostly repeats.", "note": "This is one small glass. Its step scatters from glass to glass by 0.6 to 1.2 V, depending on the layer, so only the mean of many is a prediction. A state's shares are as the DFT code divides it among the atoms, and another division would give other shares.", "zero_of_the_shifts": "The blank only adds HfO₂ to HfO₂, which should shift nothing, yet its vacuum step lies 0.26 ± 0.05 V from that of the stack with no layer, for an unknown cause. So the zero of these shifts is unsure by about that much, and those from the blank were mostly more negative than the measured ones. This layer's mean shift is negative from the blank and positive from the stack with no layer, so the calculation doesn't show which way it moves a threshold.", "threshold_shift_of_all_cells_V": {"mean": -0.052, "standard_error": 0.061, "cells": 126, "mean_from_the_stack_with_no_layer": 0.207}, "r2SCAN": {"vacuum_step_hafnia_less_silica_eV": -0.683, "slab_gap_eV": 4.102, "highest_filled_state_shares": {"Si": 0.0, "O": 0.95, "Hf": 0.05, "Sc": 0.0, "Ga": 0.0}, "lowest_empty_state_shares": {"Si": 0.05, "O": 0.49, "Hf": 0.07, "Sc": 0.23, "Ga": 0.16}, "threshold_shift_V": -0.857, "largest_force_left_eV_per_angstrom": 0.1, "dopants": {"Ga": {"effective_coordination_number": 3.85, "oxygen_bond_angstrom": 1.857, "share_of_its_oxygens_on_Si": 0.43, "share_of_its_oxygens_on_Hf": 0.57}, "Sc": {"effective_coordination_number": 4.8, "oxygen_bond_angstrom": 2.082, "share_of_its_oxygens_on_Si": 0.4, "share_of_its_oxygens_on_Hf": 0.67}}, "Si_O_Si_bridges": 41, "oxygens_on_one_Si": 14, "O_O_bonds": 0}, "structure_from_the_learned_potentials": {"cell_angstrom": [10.5, 10.5, 29.0], "elements": "Si O Si O O O O Si Si Si O Si Si O O O O O Si O O O Si Si O O Si O O Si Si O Si O O O O O Si O O Si O O O O O Si Si O O O O Si Si O O O O O O Si Si O O O O Si O Si O O O Hf Hf O Hf Hf O Hf Hf O O O O O O O O O Hf Hf Hf O O O O O O O Hf Hf Hf Hf O O O O Hf O O O Hf O O Hf O O O O O Hf O O O O O Hf O O O O Hf O Hf Hf Hf Hf O O O O O Hf O Sc O O O O O O O O Ga O Sc Sc Ga O O Ga Sc Ga", "tags": "11111001000011011001110101010110000100111000010100101100000111001011101122211121121121111122211112121112121211111212221211212212111211111211122111111111111111111111", "positions_angstrom": [[4.212, 6.841, 12.081], [0.724, 9.873, 12.081], [0.539, 5.891, 12.644], [1.733, 0.807, 10.11], [7.522, 0.815, 10.041], [4.228, 0.771, 6.068], [3.615, 0.023, 8.422], [0.186, 5.246, 9.663], [8.544, 1.323, 6.184], [1.654, 8.799, 6.688], [7.317, 7.693, 6.165], [6.32, 3.353, 6.22], [7.704, 5.44, 9.726], [9.178, 4.76, 9.832], [10.498, 6.438, 8.609], [3.494, 5.528, 12.774], [8.71, 6.892, 17.22], [3.289, 8.769, 6.519], [4.272, 9.977, 7.037], [3.642, 8.294, 12.42], [1.268, 4.271, 12.722], [6.486, 8.852, 11.556], [1.027, 1.058, 5.899], [5.802, 3.296, 9.142], [3.034, 5.487, 8.085], [4.9, 2.353, 10.082], [7.544, 6.204, 6.807], [7.591, 6.472, 10.965], [8.376, 9.32, 8.048], [4.836, 2.162, 11.698], [1.8, 2.483, 17.539], [3.107, 3.1, 7.194], [0.102, 6.146, 7.029], [7.594, 2.522, 5.635], [7.888, 10.376, 5.768], [10.098, 1.768, 11.513], [9.104, 5.886, 6.5], [1.35, 9.315, 8.23], [2.839, 4.213, 12.11], [9.868, 10.325, 9.822], [0.658, 5.978, 11.025], [2.081, 4.222, 7.729], [1.308, 1.248, 7.504], [0.946, 4.78, 6.722], [2.177, 1.953, 5.121], [3.5, 2.778, 12.42], [8.712, 1.345, 7.828], [6.07, 10.093, 12.501], [7.343, 9.203, 6.768], [6.665, 4.953, 6.227], [7.088, 3.882, 9.966], [1.139, 9.95, 5.641], [4.887, 0.562, 11.944], [3.815, 5.43, 9.505], [8.544, 0.18, 8.952], [5.803, 9.532, 7.16], [6.145, 2.661, 7.698], [0.892, 7.412, 6.379], [7.179, 6.339, 8.386], [6.245, 2.502, 15.034], [1.096, 4.023, 9.068], [0.367, 0.421, 10.933], [2.012, 0.276, 8.616], [4.918, 3.121, 5.383], [1.296, 7.148, 13.258], [10.025, 1.533, 5.539], [3.047, 4.418, 10.529], [7.048, 7.436, 12.166], [5.126, 4.733, 8.939], [3.613, 2.255, 5.894], [4.157, 6.707, 10.43], [5.638, 9.613, 14.012], [2.025, 9.547, 22.03], [9.031, 7.876, 23.161], [0.292, 5.439, 21.552], [7.183, 0.873, 17.12], [9.04, 2.555, 20.963], [6.774, 0.619, 15.155], [9.04, 4.45, 22.058], [8.758, 2.382, 17.165], [5.686, 7.659, 19.408], [7.282, 6.631, 23.288], [5.74, 7.031, 17.494], [1.274, 10.034, 16.888], [5.529, 1.484, 22.735], [5.372, 9.62, 18.86], [7.326, 0.552, 12.957], [3.592, 7.793, 15.636], [1.88, 1.652, 18.977], [7.209, 0.963, 20.744], [3.772, 0.148, 22.568], [7.273, 0.148, 22.579], [5.528, 7.884, 23.154], [7.998, 7.746, 13.409], [3.754, 3.592, 20.472], [8.916, 1.792, 18.998], [0.388, 1.897, 16.872], [3.784, 9.07, 23.871], [3.253, 2.065, 16.98], [9.032, 1.48, 22.751], [9.091, 6.95, 14.93], [1.469, 8.082, 16.061], [7.27, 0.056, 18.956], [3.792, 5.442, 21.551], [3.84, 6.587, 19.669], [2.031, 1.484, 22.733], [7.244, 6.062, 19.442], [2.02, 6.977, 21.354], [7.182, 5.472, 17.306], [3.758, 1.026, 20.734], [2.542, 9.432, 19.04], [0.306, 8.71, 20.113], [2.044, 2.548, 20.981], [5.542, 4.456, 22.048], [0.448, 6.307, 15.648], [0.271, 0.146, 22.578], [5.522, 6.976, 21.348], [3.781, 6.629, 23.291], [9.332, 4.329, 17.206], [0.277, 9.066, 23.879], [7.451, 8.651, 19.767], [0.576, 10.325, 18.933], [7.271, 9.069, 23.879], [10.169, 8.785, 15.121], [2.041, 4.454, 22.049], [0.282, 6.625, 23.297], [7.285, 3.508, 20.578], [7.297, 5.44, 21.55], [0.289, 3.502, 20.549], [4.942, 0.21, 16.139], [0.925, 1.724, 14.108], [5.53, 9.549, 22.019], [0.263, 0.348, 15.328], [5.719, 6.61, 12.664], [0.353, 5.55, 17.52], [9.203, 7.764, 19.236], [5.498, 2.552, 20.9], [2.028, 7.879, 23.159], [2.229, 9.629, 14.526], [0.24, 6.06, 19.55], [0.268, 0.923, 20.725], [9.034, 6.973, 21.353], [9.025, 9.543, 22.033], [1.998, 7.554, 19.371], [0.464, 7.792, 17.845], [3.888, 0.522, 18.66], [7.541, 5.513, 15.224], [9.656, 5.69, 13.384], [1.634, 4.056, 17.696], [2.431, 6.611, 17.47], [8.665, 3.198, 13.175], [6.13, 2.955, 12.296], [8.868, 1.074, 15.398], [5.395, 1.887, 18.884], [4.065, 9.504, 15.091], [7.054, 3.489, 17.466], [7.92, 2.007, 11.567], [7.028, 3.995, 13.937], [4.137, 6.364, 16.777], [9.169, 9.764, 18.415], [4.987, 4.759, 16.584], [1.946, 8.814, 12.855], [5.213, 2.77, 16.952], [10.453, 2.769, 13.086]]}, "structure_after_r2SCAN": {"cell_angstrom": [10.5, 10.5, 29.0], "elements": "Si O Si O O O O Si Si Si O Si Si O O O O O Si O O O Si Si O O Si O O Si Si O Si O O O O O Si O O Si O O O O O Si Si O O O O Si Si O O O O O O Si Si O O O O Si O Si O O O Hf Hf O Hf Hf O Hf Hf O O O O O O O O O Hf Hf Hf O O O O O O O Hf Hf Hf Hf O O O O Hf O O O Hf O O Hf O O O O O Hf O O O O O Hf O O O O Hf O Hf Hf Hf Hf O O O O O Hf O Sc O O O O O O O O Ga O Sc Sc Ga O O Ga Sc Ga", "tags": "11111001000011011001110101010110000100111000010100101100000111001011101122211121121121111122211112121112121211111212221211212212111211111211122111111111111111111111", "positions_angstrom": [[4.246, 6.714, 12.072], [0.751, 9.693, 12.012], [0.55, 5.7, 12.627], [1.74, 0.769, 10.12], [7.516, 0.782, 10.04], [4.228, 0.771, 6.068], [3.615, 0.023, 8.422], [0.167, 5.192, 9.618], [8.544, 1.323, 6.184], [1.654, 8.799, 6.688], [7.317, 7.693, 6.165], [6.32, 3.353, 6.22], [7.717, 5.397, 9.698], [9.167, 4.666, 9.67], [10.498, 6.438, 8.609], [3.541, 5.39, 12.755], [8.765, 6.451, 17.223], [3.289, 8.769, 6.519], [4.272, 9.977, 7.037], [3.656, 8.152, 12.434], [1.31, 4.11, 12.704], [6.565, 8.699, 11.489], [1.027, 1.058, 5.899], [5.812, 3.265, 9.155], [3.034, 5.487, 8.085], [4.933, 2.283, 10.07], [7.544, 6.204, 6.807], [7.706, 6.381, 10.968], [8.376, 9.32, 8.048], [4.888, 2.03, 11.673], [1.851, 2.051, 17.519], [3.107, 3.1, 7.194], [0.102, 6.146, 7.029], [7.594, 2.522, 5.635], [7.888, 10.376, 5.768], [10.145, 1.642, 11.565], [9.104, 5.886, 6.5], [1.35, 9.315, 8.23], [2.879, 4.084, 12.085], [9.868, 10.302, 9.805], [0.63, 5.836, 11.014], [2.081, 4.222, 7.729], [1.308, 1.248, 7.504], [0.946, 4.78, 6.722], [2.177, 1.953, 5.121], [3.554, 2.652, 12.386], [8.712, 1.345, 7.828], [6.1, 9.923, 12.423], [7.343, 9.203, 6.768], [6.665, 4.953, 6.227], [7.052, 3.887, 10.002], [1.139, 9.95, 5.641], [4.944, 0.426, 11.88], [3.814, 5.366, 9.5], [8.544, 0.18, 8.952], [5.803, 9.532, 7.16], [6.145, 2.661, 7.698], [0.892, 7.412, 6.379], [7.179, 6.339, 8.386], [6.333, 2.108, 15.046], [1.104, 3.983, 9.044], [0.391, 0.316, 10.93], [2.012, 0.276, 8.616], [4.918, 3.121, 5.383], [1.328, 6.94, 13.255], [10.025, 1.533, 5.539], [3.064, 4.32, 10.503], [7.104, 7.301, 12.168], [5.11, 4.679, 8.899], [3.613, 2.255, 5.894], [4.158, 6.631, 10.426], [5.652, 9.368, 13.901], [2.051, 9.01, 21.96], [9.057, 7.338, 23.091], [0.318, 4.902, 21.482], [7.262, 0.416, 17.062], [9.066, 2.029, 20.91], [6.854, 0.224, 15.11], [9.066, 3.912, 21.988], [8.815, 1.946, 17.112], [5.715, 7.179, 19.362], [7.307, 6.093, 23.218], [5.79, 6.621, 17.427], [1.317, 9.621, 16.863], [5.555, 0.946, 22.665], [5.407, 9.14, 18.81], [7.372, 0.337, 12.918], [3.644, 7.454, 15.58], [1.91, 1.164, 18.918], [7.264, 0.451, 20.683], [3.798, -0.39, 22.498], [7.299, -0.39, 22.509], [5.554, 7.346, 23.084], [8.009, 7.571, 13.453], [3.785, 3.066, 20.403], [8.98, 1.321, 18.931], [0.452, 1.499, 16.812], [3.809, 8.532, 23.801], [3.307, 1.663, 16.951], [9.057, 0.942, 22.681], [9.108, 6.645, 14.932], [1.517, 7.683, 16.007], [7.297, -0.428, 18.89], [3.818, 4.905, 21.481], [3.874, 6.078, 19.581], [2.056, 0.946, 22.663], [7.234, 5.556, 19.378], [2.046, 6.439, 21.284], [7.208, 5.033, 17.281], [3.788, 0.499, 20.667], [2.596, 8.923, 18.984], [0.355, 8.204, 20.072], [2.07, 2.023, 20.927], [5.568, 3.919, 21.978], [0.447, 5.926, 15.575], [0.296, -0.392, 22.508], [5.548, 6.438, 21.278], [3.807, 6.091, 23.221], [9.375, 3.888, 17.036], [0.303, 8.528, 23.809], [7.476, 8.16, 19.711], [0.608, 9.819, 18.894], [7.297, 8.531, 23.809], [10.213, 8.439, 15.108], [2.066, 3.916, 21.979], [0.308, 6.087, 23.228], [7.31, 2.986, 20.52], [7.322, 4.902, 21.48], [0.318, 2.983, 20.496], [5.014, -0.178, 16.105], [0.999, 1.461, 14.103], [5.556, 9.011, 21.949], [0.371, -0.001, 15.286], [5.757, 6.486, 12.611], [0.386, 5.103, 17.43], [9.241, 7.29, 19.196], [5.529, 2.027, 20.848], [2.053, 7.342, 23.089], [2.245, 9.352, 14.508], [0.259, 5.555, 19.465], [0.3, 0.41, 20.666], [9.06, 6.435, 21.283], [9.051, 9.006, 21.963], [2.042, 7.053, 19.308], [0.535, 7.348, 17.793], [3.922, 0.02, 18.597], [7.556, 5.216, 15.199], [9.646, 5.486, 13.313], [1.66, 3.616, 17.715], [2.48, 6.161, 17.344], [8.724, 2.961, 13.283], [6.189, 2.778, 12.31], [8.947, 0.671, 15.333], [5.461, 1.366, 18.833], [4.103, 9.164, 15.021], [7.108, 3.052, 17.478], [7.986, 1.839, 11.644], [7.043, 3.681, 14.026], [4.204, 5.959, 16.685], [9.207, 9.274, 18.384], [5.089, 4.344, 16.512], [1.935, 8.612, 12.814], [5.284, 2.314, 16.931], [10.521, 2.577, 13.169]]}, "run_times": ["melt and quench of 2 cells with the learned potential PET-MAD, 64 runs (164 atoms): 2,582 to 6,351 s each on 4 vCPUs (AMD EPYC, Intel Xeon).", "r²SCAN relaxation, 127 runs (164 atoms): 113 to 1,102 s each on 16 vCPUs (AMD EPYC, Intel Xeon).", "HSE06 single point, 4 runs (164 atoms): 692 to 893 s each on 16 vCPUs (AMD EPYC, Intel Xeon)."]}